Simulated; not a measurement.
{"defect": "N in place of O", "place": "2.0 Å from the electrode's outer plane at interface 1", "stack": "amorphous Ta₂O₅ between TiN(001) electrodes with 5.2 more O per nm²", "series": ["N in place of O, in a stack of amorphous Ta₂O₅ between TiN(001) electrodes with 5.2 more O per nm², by its depth", "Impurities in place of O at interface 1, in a stack of amorphous Ta₂O₅ between TiN(001) electrodes with 5.2 more O per nm², by the element", "N in place of O at the interface, for amorphous Ta₂O₅ between electrodes, by the electrode"], "model": "The clean cell has 282 atoms and an area of 116 Å², with sides of 10.8 and 10.8 Å. It repeats the electrode and the oxide with no vacuum, so it's a shorted capacitor with two interfaces, whose outer planes of metal are 21.3 Å apart. The electrode is 5 atomic planes of rock-salt TiN(001). It has r²SCAN's lattice. The oxide has 6 O atoms beyond its formula for each interface. So thin a glass lies partly in layers along the electrodes. The learned potential PET-MAD melted the oxide and cooled it over 19 ps to its bulk's density, with springs that kept the electrode whole and the layers from mixing. r²SCAN took the lowest of 3 such stacks, tried 28 local disturbances on it (none of the last round lowered it by over 0.06 eV), and relaxed its atoms and period. It is one model, and a real interface has many structures. A barrier comes from a straight line through the oxide's inner potentials, extended towards the metal, though in a glass they can bend. ", "method": "Plane-wave PAW DFT, with waves that fade out about a cutoff of 510 eV and end at 561, a shifted 2×2×1 k-mesh and 0.2 eV of Gaussian smearing, extrapolated to none. The meta-GGA r²SCAN relaxed all the atoms. The screened hybrid HSE06, the meta-GGA LAK and the GGA PBEsol are single points on its structures. Each functional's last run had a search for lower electronic states, and a free spin unless a note says otherwise. A hybrid gives the oxide the widest gap of these, and is the least suited to the metal. The learned potential PET-MAD relaxed 13 starts at this site. r²SCAN relaxed 3 of the resulting forms. Before r²SCAN's lowest form was chosen, another learned potential relaxed 64 distortions of the best so far, and r²SCAN relaxed 1 of the new forms that it gave. The lattice is the clean stack's. Every formation energy includes r²SCAN's step to a 4×4×1 mesh, which is −0.06 eV. The oxide's band edges are its bulk's in the same functional, lined up by the potential at its inner atoms. A glass's lie in the tails of its bands. The cell is neutral, so any charge on the defect comes from the electrodes, whose Fermi level sets it. Every value is for this cell's 8.6 × 10¹³ defects per cm², with no correction to a lone defect. Inside the oxide that density favours smaller charges, lowers a positive defect's levels and raises a negative one's. No value has vibrations or temperature.", "known_errors": "Against 10 measured barriers for electrons, in stacks with stoichiometric interfaces, HSE06 was 1.34 eV off on average (42% of their size), mostly too low. That failed our check, as it did no better between like cases than predicting no change. Against 8 measured barriers for electrons, in stacks with oxidised interfaces, HSE06 was 0.80 eV off on average (25% of their size), mostly too low. That failed our check, as it did no better between like cases than predicting no change. A defect's shift of the barrier had the measured sign in 9 of 9 cases in HSE06, as a median over sites, though 7 of those medians were under 0.1 eV. No formation energy or size of a shift was checked. Where this model's barriers differ from a real gate's, a defect inside the oxide can take another charge there, and its energy differs by about its charge times that. In r²SCAN, doubling the cell's area (at one k-point) lowered the formation energies of charged defects inside the oxide by 0.07 to 0.21 eV in HfO₂ (four cases, averaging 3.5% of their mean size) and by 0.4 to 0.5 eV in SiO₂ (three, 23%). It moved two in amorphous Al₂O₃ by −0.1 and +0.7 eV, the second of which had rebuilt the small cell's glass, and two at an interface by up to 0.06 eV. A harder search, from other random starts, agreed within 0.02 eV in 22 of 23 sampled cases, and lowered one O vacancy in a glass by 1.4 eV (23%). Both used only PET-MAD. Further starts from another learned potential lowered 5 of 50 cases by over 0.1 eV, by a median of 0.4 eV (19%) and up to 4.8, and the method says whether this case had those. No search annealed, so a lower form can still be missed, above all in a glass.", "conventions": "A formation energy exchanges atoms with N₂ molecules and O₂ molecules. Edges and peaks count from the Fermi level, and the near atoms' places from the defect, with z rising through the oxide from interface 1 to 2. The barrier runs from the Fermi level to the oxide's conduction edge. The bands' shift fades towards a far electrode because the two are shorted. The barrier's shift follows that of the bands back to the nearer interface, and a positive one raises the electrode's effective work function. A peak is one in the density of Kohn–Sham states on the oxide's atoms near the defect, between −5 and +2.8 eV, and isn't a charge transition level. An orbital of both spins that lay wholly on those atoms would count as two states.", "the_site_in_the_clean_stack_in_r²SCAN": [{"atom": "O234", "bonds_angstrom": ["Ti 1.84", "Ta 1.89"], "bader_charge": -1.15}], "formation_energy_eV": {"HSE06": 3.69, "LAK": 3.64, "r²SCAN": 3.68, "PBEsol": 3.7}, "electron_barrier_of_the_clean_interface_eV": {"HSE06": 1.35, "LAK": 1.17, "r²SCAN": 1.09, "PBEsol": 0.96}, "shift_of_that_barrier_eV": {"HSE06": 0.09, "LAK": 0.09, "r²SCAN": 0.09, "PBEsol": 0.08}, "agreement_of_the_functionals": {"formation_energy": "the same sign in all, with a spread of 0.06 eV, or 2% of its mean size", "shift_of_the_barrier": "the same sign in all, with a spread of 0.01 eV, or 11% of its mean size"}, "relaxed_structure": {"r²SCAN": {"bonds_angstrom": {"N283": {"Ti126": 1.77, "Ta157": 1.88}}, "largest_move_of_a_host_atom_angstrom": {"within 5 Å": 0.11, "beyond": 0.06}, "near_atoms_angstrom": {"N283": [0.0, 0.0, 0.0], "Ti126": [-0.3, -0.12, -1.74], "Ta157": [0.05, 0.37, 1.84], "O209": [-1.79, -0.33, 1.82], "N114": [1.75, 0.29, -2.14], "O181": [2.08, 0.39, 2.02], "N115": [-0.78, 1.96, -2.04], "O212": [2.53, -1.63, 0.05], "N122": [0.07, -2.24, -2.07], "O275": [1.49, 2.71, 0.15], "Ti119": [1.32, 2.4, -1.6], "O185": [-0.6, 2.06, 2.42], "N106": [-2.43, -0.58, -2.09], "Ti125": [2.18, -1.81, -1.73], "O268": [0.27, -0.95, 3.22], "O222": [-3.26, 1.14, 0.04], "Ti109": [-2.91, 1.44, -1.7]}}}, "other_minima_without_the_electronic_search": {"r²SCAN": [{"eV_higher": 0.43, "bonded_to": "two Ti and one Ta"}, {"eV_higher": 1.05, "bonded_to": "two Ti and one Ta"}]}, "electrons": {"HSE06": {"oxide_edges_nearest_the_defect_in_the_clean_stack_eV": {"valence": -3.43, "conduction": 1.35}, "those_edges_as_the_layer_of_defects_shifts_them_eV": {"valence": -3.35, "conduction": 1.43}, "peaks_that_it_adds_in_that_gap": [{"eV": -2.42, "state": "filled", "states_on_the_near_atoms": 2.4, "mostly_on": ["N283"]}], "bader_electrons_gained_by_the_electrode": -0.21, "bader_charges": {"N283": -1.34, "Ti126": 2.05, "Ta157": 2.97}, "their_changes_from_the_clean_stack": {"Ti126": -0.09, "Ta157": -0.11}, "spin_on_the_near_atoms_muB": 0.0, "shift_of_the_oxide's_bands_eV_by_distance_from_that_interface": {"4 Å": 0.08, "8 Å": 0.07, "11 Å": 0.06, "14 Å": 0.05, "17 Å": 0.04}}, "LAK": {"oxide_edges_nearest_the_defect_in_the_clean_stack_eV": {"valence": -2.74, "conduction": 1.17}, "those_edges_as_the_layer_of_defects_shifts_them_eV": {"valence": -2.66, "conduction": 1.25}, "peaks_that_it_adds_in_that_gap": [{"eV": -1.93, "state": "filled", "states_on_the_near_atoms": 2.4, "mostly_on": ["N283"]}], "bader_electrons_gained_by_the_electrode": -0.21, "bader_charges": {"N283": -1.35, "Ti126": 2.05, "Ta157": 2.99}, "their_changes_from_the_clean_stack": {"Ti126": -0.08, "Ta157": -0.11}, "spin_on_the_near_atoms_muB": 0.0, "shift_of_the_oxide's_bands_eV_by_distance_from_that_interface": {"4 Å": 0.08, "8 Å": 0.07, "11 Å": 0.06, "14 Å": 0.05, "17 Å": 0.04}}, "r²SCAN": {"oxide_edges_nearest_the_defect_in_the_clean_stack_eV": {"valence": -2.63, "conduction": 1.09}, "those_edges_as_the_layer_of_defects_shifts_them_eV": {"valence": -2.55, "conduction": 1.17}, "peaks_that_it_adds_in_that_gap": [{"eV": -1.84, "state": "filled", "states_on_the_near_atoms": 2.3, "mostly_on": ["N283"]}], "bader_electrons_gained_by_the_electrode": -0.2, "bader_charges": {"N283": -1.3, "Ti126": 1.99, "Ta157": 2.91}, "their_changes_from_the_clean_stack": {"Ti126": -0.08, "Ta157": -0.11}, "spin_on_the_near_atoms_muB": 0.0, "shift_of_the_oxide's_bands_eV_by_distance_from_that_interface": {"4 Å": 0.08, "8 Å": 0.07, "11 Å": 0.06, "14 Å": 0.05, "17 Å": 0.04}}, "PBEsol": {"oxide_edges_nearest_the_defect_in_the_clean_stack_eV": {"valence": -2.3, "conduction": 0.96}, "those_edges_as_the_layer_of_defects_shifts_them_eV": {"valence": -2.23, "conduction": 1.03}, "peaks_that_it_adds_in_that_gap": [{"eV": -1.63, "state": "filled", "states_on_the_near_atoms": 2.1, "mostly_on": ["N283", "O209"]}], "bader_electrons_gained_by_the_electrode": -0.18, "bader_charges": {"N283": -1.22, "Ti126": 1.88, "Ta157": 2.77}, "their_changes_from_the_clean_stack": {"Ti126": -0.08, "Ta157": -0.11}, "spin_on_the_near_atoms_muB": 0.0, "shift_of_the_oxide's_bands_eV_by_distance_from_that_interface": {"4 Å": 0.07, "8 Å": 0.06, "11 Å": 0.05, "14 Å": 0.04, "17 Å": 0.03}}}, "run_times": ["search of the defect's forms with the learned potential PET-MAD (282 atoms): 297 s on 16 vCPUs (AMD EPYC).", "relaxation with r²SCAN, 5 runs (282 atoms): 140 to 1,479 s each on 16 vCPUs (AMD EPYC, Intel Xeon).", "single point with r²SCAN, 4 runs (282 atoms): 389 to 827 s each on 32 vCPUs (AMD EPYC, Intel Xeon).", "relaxations with a learned potential, and not DFT (282 atoms): 8 s on one shared H100.", "single point with HSE06, 2 runs (282 atoms): 228 to 229 s each on one H200.", "single point with LAK, 2 runs (282 atoms): 669 to 984 s each on 32 vCPUs (AMD EPYC, Intel Xeon).", "single point with PBEsol, 2 runs (282 atoms): 450 to 687 s each on 32 vCPUs (AMD EPYC, Intel Xeon)."]}